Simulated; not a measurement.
{"formula": "K2Au2P2Se6", "space_group": "C2/m", "property": "orbital make-up of the electronic states", "method": {"name": "r²SCAN+rVV10, with Löwdin's projections of the states", "program": "our DFT code", "known_error": "In our tests on 61 crystals, our DFT code and VASP agreed within 0.05 eV on a centre and 1 point on a share nine times in ten, but another choice of orbitals often changes a share by 10 to 60% of itself, and typically moves a centre by 0.1 eV, or by 0.3 for an early metal's d and 0.7 for a metal's p."}, "notes": ["Our DFT code projects the states on free atoms' orbitals, made orthogonal by Löwdin's method, and our own script averages over energy, so counts and shares are approximate.", "A shell's centre is the mean energy of the middle 80% of its filled states, over all its element's atoms, and its marks are the means around their 10% and 90% points. Its count includes its share of the bonds, so a formally empty shell has one too.", "Energies are from the valence-band top, and states are counted down to −12 eV, or −17 for K 3p, P 3p and Se 4p. A shell may have gaps between its marks, so its centre is a mean and needn't be a level. Weight in a distant band can pull a mark far out, and the centre too.", "The shares of the highest filled and the lowest empty state are means over any states that are degenerate with them. Those within 0.3 eV can differ, since a flatter band nearby can outweigh that state.", "These states are calculated without spin–orbit coupling, which would split Au 5d and Se 4p.", "The remaining notes are on the crystal's structure and ground state.", "The gap in r²SCAN+rVV10 is typically 20 to 30% too narrow, by our tests."], "caution": "Some of these results are doubtful; see the notes after them.", "structure": {"cell": {"a": 12.111, "b": 7.197, "c": 8.119, "beta": 115.47}, "sites": [["K", "4i", 0.2, 0, 0.7439], ["Au", "4g", 0, 0.2392, 0], ["P", "4i", 0.4767, 0, 0.3498], ["Se", "4i", 0.2822, 0, 0.1941], ["Se", "8j", 0.0759, 0.2463, 0.3283]], "relaxed_in": "r²SCAN+rVV10", "starting_structure": "a calculated one from the Materials Project"}, "values": {"filled_shells": {"K 3p": {"electrons_per_atom": 6.0, "centre_eV": -13.49, "lower_mark_eV": -13.6, "upper_mark_eV": -13.3}, "Au 5d": {"electrons_per_atom": 9.6, "centre_eV": -3.2, "lower_mark_eV": -4.8, "upper_mark_eV": -1.9}, "P 3p": {"electrons_per_atom": 3.0, "centre_eV": null, "lower_mark_eV": null, "upper_mark_eV": -2.7}, "Se 4p": {"electrons_per_atom": 4.5, "centre_eV": -2.57, "lower_mark_eV": -6.1, "upper_mark_eV": -0.6}}, "shares_within_0.3_eV_of_the_valence_band_top_percent": {"Se 4p": 89, "Au 5d": 8, "P 3p": 1, "the rest": 3}, "shares_within_0.3_eV_of_the_conduction_band_bottom_percent": {"Se 4p": 40, "P 3p": 11, "Au 5d": 3, "the rest": 46}, "shares_of_the_highest_filled_state_percent": {"Se 4p": 90, "Au 5d": 8, "the rest": 1}, "shares_of_the_lowest_empty_state_percent": {"Se 4p": 34, "P 3p": 12, "Au 5d": 3, "the rest": 50}}, "ground_state": {"method": "r²SCAN+rVV10", "program": "our DFT code", "energy_above_hull_meV_per_atom": 0, "magnetic_order": "none"}, "notes_on_the_results": {"notes": ["Part of P 3p lies far down, among the s bands, which pull its lower mark down to −13.3 eV, and can pull its centre too, which comes out at −6.51 eV, so neither is given as a value.", "The highest energy at which K 3p holds most of the states is −13.30 eV, with no empty range between that and the next filled states.", "The rest of the states lies in shells that aren't named, such as most elements' outer s, or in no orbital, as between the atoms. At the conduction-band bottom it is so large that the named shells are a poor description. Most metals' empty p shells aren't projected on, so their neighbours' counts and shares take in part of that weight."]}, "run_times": {"this_property": ["Our DFT code, r²SCAN+rVV10 single point with density of states (12 atoms, 4×4×4 k-mesh, 648-point k-mesh for the density of states): 46 s on 16 vCPUs (AMD EPYC)."]}}